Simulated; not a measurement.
{"material": "P3₁21 IrGe₄(0001) on Pm-3m RuAl(110)", "family": "joints between two conductors", "design": {"substrate": "RuAl", "film": "IrGe4", "fit": 1}, "method": "One abrupt interface between two stoichiometric slabs in vacuum, at 0 K, with the film strained to the substrate. Indices are on the axes of each space group's standard setting. Each crystal was relaxed beforehand in r²SCAN+rVV10 in VASP. The learned potential PET-MAD ranked its faces and endings, and with D3 chose the arrangement, and but for magnetic metals and some other magnets set the film's thinning and inner displacements and each slab's far face, which DFT holds as they are. r²SCAN+rVV10 in our DFT code (PAW, 480 eV, dipole correction) relaxed up to 6 Å on each side of the interface, and the same atoms of each slab alone, for up to three pairs of endings. The values are those of the pair with the highest work of separation less the cost of its two cuts, which is the potential's less what the bare slabs gain in DFT.", "check_against_measurements": {"summary": "The works were compared with published values for 30 pairs. The 6 pairs of solid elements, whose values rest on estimated surface energies, were 0.27 J/m² off (root mean square), but the 24 of a metal on a carbide, nitride or boride, mostly measured as liquid drops and then raised by 28% (the median by which the solid metals' calculated surface energies exceed their liquids' measured surface tensions), were 1.3 J/m² too high on average, and their differences hardly beat predicting none (1.15 against 1.26 J/m²). The work functions of 41 faces, nearly all of elements, were 0.31 eV off, and 0.11 eV too low on average. Works between other compounds, and the distance, are unchecked. About a fifth of the library was added after this comparison: most of its magnets, ordered alloys and semimetals, every crystal of over 24 atoms, and those with Pr, Nd or a noble gas.", "properties": {"work of separation": {"bar": "missed, with an error in a change of 1.18 J/m², against a bar of 0.45 and 1.44 for predicting no change", "least_change_taken_as_resolved": "1.45 J/m²"}, "contact potential": {"bar": "missed, with an error in a change of 0.41 eV, against a bar of 0.30 and 0.82 for predicting no change", "least_change_taken_as_resolved": "0.45 eV"}}}, "warnings": ["Nothing tests how far the two crystals would react in time, or whether this interface could be grown. Other faces, endings or oxygen contents can give very different values."], "caution": "Some of these results are doubtful; see the notes after them.", "substrate": {"formula": "RuAl", "space_group": "Pm-3m", "lattice_lengths_A": [2.979, 2.979, 2.979], "face": "(110)", "cells_in_the_ending": 1, "outer_planes_before_relaxing": "RuAl, RuAl at 2.1 Å", "on_the_relaxed_bare_face": "each element's outermost atom lies at a depth of 0.0 Å for Ru and 0.0 Å for Al", "bare_work_function_eV": 4.83}, "film": {"formula": "IrGe4", "space_group": "P3_121", "lattice_lengths_A": [6.206, 6.206, 7.779], "face": "(0001)", "cells_in_the_ending": 1, "outer_planes_before_relaxing": "Ge, Ir at 0.4 Å, Ge at 0.8 Å, Ge₂ at 1.7 Å", "on_the_relaxed_bare_face": "each element's outermost atom lies at a depth of 0.0 Å for Ge and 0.9 Å for Ir", "note": "The lattice lengths are the unstrained crystal's, and the bare levels the strained film's.", "bare_work_function_eV": 4.62}, "fit": "3 cells of IrGe₄(0001) on 8 of RuAl(110), with [11-20] along [001], in 100.4 Å² and 171 atoms; the film is strained by +4.5% and −4.0% in the plane and +0.0% along its normal", "values": {"work_of_separation_J_per_m2": 3.21, "shortest_distance_across_A": 2.36, "contact_potential_eV": -0.21}, "standard_errors": {"work_of_separation_J_per_m2": 0.06, "contact_potential_eV": 0.03, "shortest_distance_across_A": 0.01}, "definitions": {"work_of_separation_J_per_m2": "The energy to part the interface into two relaxed slabs, with the film still strained.", "shortest_distance_across_A": "The shortest distance between an atom of the substrate and one of the film.", "contact_potential_eV": "The film's work function less the substrate's, on the bare faces that join.", "standard_errors": "Rough allowances for tied endings, a field in a slab, charge in r²SCAN's bands or a semimetal's gap on the k-mesh. They aren't statistical, and leave out the method's own error."}, "search": ["the learned potential PET-MAD, with D3's dispersion, relaxed 30 placings of 3 pairs of endings, and has a work of separation of 3.32 J/m² for this one", "RuAl ends, before relaxing and in one cell of its face, in RuAl, RuAl at 2.1 Å", "IrGe₄ ends, before relaxing and in one cell of its face, in Ge, Ir at 0.4 Å, Ge at 0.8 Å, Ge₂ at 1.7 Å", "IrGe₄ is chiral, and the search may have laid it in either hand"], "other_endings": ["in the same DFT with IrGe₄ ending in Ge, Ge at 0.9 Å, Ir at 1.3 Å, Ge at 1.7 Å (the cut goes through a plane of Ge₂, and leaves it partly filled, with Ge), which ranks 0.07 J/m² behind: contact potential −0.15 eV and work of separation 3.08 J/m², with a bare work function of 4.68 eV for IrGe₄ and Ge–Ru nearest across (its joined cell's furthest atom, of Ge, moved 1.59 Å; less sure, for a rearranged joined cell)", "in the same DFT with IrGe₄ ending in Ge₂, Ge at 0.9 Å, Ir at 1.3 Å, Ge at 1.7 Å, which ranks 0.11 J/m² behind: contact potential −0.11 eV and work of separation 3.03 J/m², with a bare work function of 4.71 eV for IrGe₄ and Ge–Ru nearest across (its joined cell's furthest atom, of Ge, moved 1.42 Å; less sure, for a rearranged joined cell and a rearranged bare slab)", "another pair of endings ties with the first, in this ranking or in the potential's alone, so its values could have come first"], "bonding": "shortest distance across 2.36 Å (Ge–Ru, the film's atom first); contacts within 1.17 times their covalent radii and 0.7 Å of both atoms' shortest: Ge–Ru 13.0 per nm² at 2.36–2.98 Å, Ir–Al 3.0 per nm² at 2.41–2.68 Å, Ir–Ru 5.0 per nm² at 2.57–3.03 Å, Ge–Al 6.0 per nm² at 2.58–2.74 Å", "structure": {"cell_A": [[-5.957, 0.0, 0.0], [-2.979, -16.85, 0.0], [0.0, 0.0, 38.4]], "symbols": "Ru Al Ru Al Ru Al Ru Al Ru Al Ru Al Ru Al Ru Al Ru Al Ru Al Ru Al Ru Al Ru Al Ru Al Ru Al Ru Al Ru Al Ru Al Ru Al Ru Al Ru Al Ru Al Ru Al Ru Al Ru Al Ru Al Ru Al Ru Al Ru Al Ru Al Ru Al Ru Al Ru Al Ru Al Ru Al Ru Al Ru Al Ru Al Ru Al Ru Al Ru Al Ru Al Ru Al Ru Al Ru Al Ru Al Ru Al Ru Al Ge Ge Ge Ir Ge Ge Ge Ge Ir Ge Ge Ge Ge Ir Ge Ge Ge Ge Ir Ge Ge Ge Ge Ir Ge Ge Ge Ge Ir Ge Ge Ge Ge Ir Ge Ge Ge Ge Ir Ge Ge Ge Ge Ir Ge Ge Ge Ge Ir Ge Ge Ge Ge Ir Ge Ge Ge Ge Ir Ge Ge Ge Ge Ir Ge Ge Ge Ge Ir Ge Ge Ge Ge Ir Ge", "substrate_atoms": 96, "positions_from_the_learned_potential_A": [[-5.95, -10.53, 7.05], [-4.46, -12.64, 7.08], [-5.96, -12.64, 9.15], [-4.47, -10.54, 9.12], [-5.96, -10.53, 11.22], [-4.47, -12.64, 11.24], [-5.96, -12.64, 13.34], [-4.46, -10.53, 13.3], [-5.96, -10.54, 15.38], [-4.47, -12.64, 15.45], [-5.97, -12.68, 17.72], [-4.44, -10.54, 17.31], [-5.95, -6.32, 7.05], [-4.46, -8.43, 7.08], [-5.96, -8.43, 9.15], [-4.47, -6.32, 9.12], [-5.96, -6.32, 11.22], [-4.47, -8.43, 11.24], [-5.96, -8.42, 13.33], [-4.46, -6.32, 13.33], [-5.97, -6.33, 15.42], [-4.42, -8.42, 15.4], [-5.9, -8.45, 17.49], [-4.5, -6.28, 17.39], [-5.95, -2.11, 7.05], [-4.46, -4.22, 7.08], [-5.96, -4.22, 9.15], [-4.47, -2.11, 9.12], [-5.96, -2.11, 11.22], [-4.47, -4.21, 11.24], [-5.95, -4.22, 13.32], [-4.47, -2.11, 13.32], [-5.97, -2.11, 15.4], [-4.51, -4.21, 15.42], [-5.9, -4.2, 17.79], [-4.48, -2.07, 17.37], [-2.98, -10.53, 7.05], [-7.44, -12.64, 7.08], [-2.98, -12.64, 9.15], [-7.44, -10.54, 9.12], [-2.98, -10.53, 11.22], [-7.45, -12.64, 11.24], [-2.98, -12.64, 13.34], [-7.44, -10.53, 13.3], [-2.95, -10.52, 15.39], [-7.45, -12.64, 15.51], [-3.01, -12.59, 17.72], [-7.42, -10.52, 17.4], [-2.98, -6.32, 7.05], [-7.44, -8.43, 7.08], [-2.98, -8.43, 9.15], [-1.49, -6.32, 9.12], [-2.98, -6.32, 11.22], [-7.45, -8.43, 11.24], [-2.97, -8.42, 13.33], [-1.49, -6.32, 13.32], [-2.96, -6.32, 15.44], [-1.51, -8.42, 15.48], [-3.07, -8.41, 17.87], [-1.46, -6.35, 17.52], [-2.98, -2.11, 7.05], [-1.49, -4.22, 7.08], [-2.98, -4.22, 9.15], [-1.49, -2.11, 9.12], [-2.98, -2.11, 11.22], [-1.49, -4.21, 11.24], [-2.98, -4.22, 13.34], [-1.49, -2.11, 13.31], [-2.97, -2.1, 15.4], [-1.44, -4.21, 15.42], [-2.94, -4.2, 17.43], [-1.5, -2.13, 17.47], [-5.95, -14.75, 7.05], [-1.49, -0.0, 7.08], [-2.98, -0.0, 9.15], [-4.47, -14.75, 9.12], [-5.96, -14.74, 11.22], [-1.49, -0.0, 11.24], [-5.96, -16.85, 13.33], [-4.48, -14.74, 13.32], [-5.99, -14.75, 15.42], [-1.53, -0.01, 15.44], [-5.97, -16.83, 17.84], [-4.48, -14.78, 17.31], [-2.98, -14.75, 7.05], [-4.46, -0.0, 7.08], [-5.96, -0.0, 9.15], [-7.44, -14.75, 9.12], [-2.98, -14.74, 11.22], [-4.47, -0.0, 11.24], [-2.98, -16.85, 13.33], [-7.45, -14.74, 13.3], [-2.98, -14.75, 15.4], [-4.46, -0.01, 15.45], [-0.05, -0.09, 17.55], [-7.53, -14.74, 17.43], [-5.7, -4.78, 31.35], [-3.0, -5.24, 31.29], [-2.69, -7.79, 30.44], [-4.83, -6.63, 29.78], [-5.03, -9.14, 29.52], [-2.6, -10.1, 28.67], [-6.98, -7.02, 28.61], [-3.67, -6.42, 27.68], [-1.74, -4.87, 27.3], [-6.75, -9.01, 27.01], [-5.53, -5.29, 26.02], [-4.01, -8.37, 26.09], [-2.08, -6.18, 25.16], [-1.92, -8.74, 24.72], [-5.7, -7.48, 24.38], [-6.29, -4.82, 23.39], [-3.51, -4.88, 23.42], [-2.79, -7.83, 22.59], [-4.91, -6.64, 22.14], [-5.19, -9.14, 21.73], [-2.84, -10.05, 20.73], [-7.09, -6.86, 21.03], [-3.59, -6.72, 19.82], [-1.86, -4.87, 19.71], [-7.04, -8.76, 19.49], [-5.7, -16.02, 31.35], [-3.0, -16.47, 31.29], [-5.66, -2.17, 30.44], [-1.85, -1.02, 29.78], [-2.05, -3.53, 29.52], [-5.58, -4.48, 28.67], [-4.0, -1.41, 28.61], [-0.7, -0.81, 27.68], [-7.7, -16.11, 27.3], [-3.77, -3.4, 27.01], [-5.53, -16.52, 26.02], [-1.03, -2.75, 26.09], [-5.06, -0.56, 25.16], [-4.9, -3.13, 24.72], [-2.71, -1.9, 24.36], [-6.18, -16.12, 23.26], [-3.51, -16.14, 23.44], [-5.62, -2.24, 22.42], [-1.85, -1.08, 22.15], [-2.05, -3.56, 21.77], [-5.6, -4.61, 20.62], [-3.91, -1.16, 20.73], [-1.22, -0.31, 19.79], [-7.89, -15.99, 19.74], [-3.85, -3.35, 19.49], [-2.72, -10.4, 31.35], [-5.98, -10.85, 31.29], [-5.66, -13.41, 30.44], [-7.8, -12.25, 29.78], [-8.0, -14.76, 29.52], [-5.58, -15.71, 28.67], [-4.0, -12.64, 28.61], [-6.65, -12.04, 27.68], [-4.72, -10.49, 27.3], [-3.77, -14.63, 27.01], [-2.55, -10.9, 26.02], [-6.99, -13.99, 26.09], [-5.06, -11.79, 25.16], [-4.9, -14.36, 24.72], [-2.74, -13.14, 24.39], [-3.41, -10.45, 23.44], [-6.54, -10.49, 23.43], [-5.85, -13.34, 22.69], [-7.99, -12.19, 22.19], [-7.94, -14.87, 21.91], [-5.88, -14.66, 19.5], [-4.28, -12.37, 21.09], [-7.07, -12.01, 19.79], [-5.03, -10.49, 19.65], [-3.4, -14.06, 19.6]], "relaxed_positions_A": [[-5.95, -10.53, 7.05], [-4.46, -12.64, 7.08], [-5.96, -12.64, 9.15], [-4.47, -10.54, 9.12], [-5.96, -10.53, 11.22], [-4.47, -12.64, 11.24], [-5.96, -12.64, 13.35], [-4.46, -10.53, 13.31], [-5.95, -10.53, 15.4], [-4.46, -12.63, 15.46], [-5.95, -12.68, 17.7], [-4.43, -10.54, 17.34], [-5.95, -6.32, 7.05], [-4.46, -8.43, 7.08], [-5.96, -8.43, 9.15], [-4.47, -6.32, 9.12], [-5.96, -6.32, 11.22], [-4.47, -8.43, 11.24], [-5.96, -8.42, 13.34], [-4.46, -6.32, 13.34], [-5.97, -6.34, 15.43], [-4.42, -8.42, 15.41], [-5.88, -8.43, 17.55], [-4.5, -6.27, 17.38], [-5.95, -2.11, 7.05], [-4.46, -4.22, 7.08], [-5.96, -4.22, 9.15], [-4.47, -2.11, 9.12], [-5.96, -2.11, 11.22], [-4.47, -4.21, 11.24], [-5.96, -4.22, 13.32], [-4.47, -2.11, 13.33], [-5.97, -2.1, 15.43], [-4.52, -4.21, 15.42], [-5.9, -4.19, 17.8], [-4.46, -2.05, 17.4], [-2.98, -10.53, 7.05], [-7.44, -12.64, 7.08], [-2.98, -12.64, 9.15], [-7.44, -10.54, 9.12], [-2.98, -10.53, 11.22], [-7.45, -12.64, 11.24], [-2.97, -12.64, 13.36], [-7.44, -10.54, 13.31], [-2.95, -10.53, 15.42], [-7.44, -12.63, 15.53], [-3.0, -12.58, 17.76], [-7.41, -10.52, 17.42], [-2.98, -6.32, 7.05], [-7.44, -8.43, 7.08], [-2.98, -8.43, 9.15], [-1.49, -6.32, 9.12], [-2.98, -6.32, 11.22], [-7.45, -8.43, 11.24], [-2.96, -8.43, 13.33], [-1.49, -6.32, 13.33], [-2.96, -6.31, 15.45], [-1.5, -8.42, 15.51], [-3.07, -8.38, 17.85], [-1.46, -6.34, 17.53], [-2.98, -2.11, 7.05], [-1.49, -4.22, 7.08], [-2.98, -4.22, 9.15], [-1.49, -2.11, 9.12], [-2.98, -2.11, 11.22], [-1.49, -4.21, 11.24], [-2.97, -4.21, 13.35], [-1.48, -2.11, 13.32], [-2.96, -2.11, 15.43], [-1.42, -4.21, 15.44], [-2.96, -4.2, 17.44], [-1.48, -2.14, 17.51], [-5.95, -14.75, 7.05], [-1.49, -0.0, 7.08], [-2.98, -0.0, 9.15], [-4.47, -14.75, 9.12], [-5.96, -14.74, 11.22], [-1.49, -0.0, 11.24], [-5.96, -16.85, 13.34], [-4.47, -14.74, 13.31], [-5.99, -14.74, 15.42], [-1.53, -0.0, 15.44], [-5.91, -16.83, 17.82], [-4.47, -14.76, 17.3], [-2.98, -14.75, 7.05], [-4.46, -0.0, 7.08], [-5.96, -0.0, 9.15], [-7.44, -14.75, 9.12], [-2.98, -14.74, 11.22], [-4.47, -0.0, 11.24], [-2.98, -16.85, 13.34], [-7.45, -14.75, 13.3], [-2.97, -14.75, 15.4], [-4.44, -0.01, 15.45], [-0.03, -0.06, 17.55], [-7.51, -14.74, 17.42], [-5.73, -4.76, 31.39], [-3.03, -5.21, 31.33], [-2.72, -7.76, 30.48], [-4.86, -6.61, 29.82], [-5.06, -9.12, 29.56], [-2.63, -10.07, 28.71], [-7.01, -7.0, 28.65], [-3.71, -6.4, 27.72], [-1.78, -4.85, 27.34], [-6.78, -8.99, 27.05], [-5.56, -5.26, 26.05], [-4.04, -8.34, 26.13], [-2.12, -6.15, 25.2], [-1.96, -8.72, 24.76], [-5.72, -7.5, 24.41], [-6.31, -4.81, 23.44], [-3.54, -4.86, 23.46], [-2.78, -7.76, 22.64], [-4.93, -6.65, 22.16], [-5.2, -9.15, 21.75], [-2.88, -10.11, 20.77], [-7.09, -6.86, 21.02], [-3.61, -6.65, 19.83], [-1.85, -4.84, 19.7], [-7.07, -8.82, 19.54], [-5.73, -15.99, 31.39], [-3.03, -16.44, 31.33], [-5.7, -2.15, 30.48], [-1.88, -0.99, 29.82], [-2.08, -3.5, 29.56], [-5.61, -4.45, 28.71], [-4.03, -1.38, 28.65], [-0.73, -0.78, 27.72], [-7.73, -16.08, 27.34], [-3.8, -3.37, 27.05], [-5.56, -16.49, 26.05], [-1.06, -2.73, 26.13], [-5.09, -0.53, 25.2], [-4.93, -3.1, 24.76], [-2.74, -1.89, 24.41], [-6.21, -16.1, 23.31], [-3.54, -16.12, 23.46], [-5.67, -2.19, 22.5], [-1.89, -1.08, 22.19], [-2.1, -3.57, 21.82], [-5.63, -4.59, 20.74], [-3.97, -1.21, 20.85], [-1.25, -0.31, 19.83], [-7.88, -16.06, 19.72], [-3.89, -3.39, 19.54], [-2.75, -10.37, 31.39], [-6.01, -10.83, 31.33], [-5.7, -13.38, 30.48], [-7.84, -12.22, 29.82], [-8.04, -14.73, 29.56], [-5.61, -15.69, 28.71], [-4.03, -12.61, 28.65], [-6.68, -12.01, 27.72], [-4.75, -10.46, 27.34], [-3.8, -14.6, 27.05], [-2.58, -10.88, 26.05], [-7.02, -13.96, 26.13], [-5.09, -11.77, 25.2], [-4.93, -14.33, 24.76], [-2.77, -13.14, 24.42], [-3.42, -10.44, 23.46], [-6.57, -10.49, 23.47], [-5.9, -13.33, 22.72], [-8.03, -12.21, 22.21], [-7.96, -14.9, 21.9], [-5.87, -14.72, 19.51], [-4.31, -12.42, 21.11], [-7.11, -12.08, 19.76], [-5.09, -10.54, 19.66], [-3.4, -14.12, 19.63]], "largest_force_eV_per_A": 0.047}, "notes_on_the_results": {"warnings": ["The joined cell has rearranged, moving an atom of Ge in IrGe₄ by 1.7 Å, and another search could end elsewhere.", "Alone, the slab of IrGe₄ has rearranged, moving an atom of Ge by 1.9 Å. Its bare levels are that slab's, and the work is measured against it."]}, "run_times": ["structure search with the learned potential PET-MAD and D3 (171 atoms): 318 s on 16 vCPUs (AMD EPYC).", "r²SCAN+rVV10 relaxation of a slab in our DFT code, 7 runs (75 to 171 atoms): 262 to 1,364 s each on 16 vCPUs (Intel Xeon).", "r²SCAN+rVV10 single point of a slab in our DFT code, 3 runs (171 atoms): 218 to 365 s each on 60 vCPUs (Intel Xeon).", "r²SCAN+rVV10 single point of a slab in our DFT code, 4 runs (75 to 96 atoms): 118 to 166 s each on 16 vCPUs (Intel Xeon)."]}